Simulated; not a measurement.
{"material": "amorphous SiO₂/largely crystalline HfO₂ with an oxide layer of 75% Pb and 25% Sm", "family": "dipole layers between amorphous silica and largely crystalline hafnia", "design": {"dopant": "Pb", "codopant": "Sm", "share": 25}, "added_cations_1e14_per_cm2": {"Pb": 5.44, "Sm": 1.81}, "method": "Learned potentials made this structure. NEP89 quenched the two films, and PET-MAD relaxed them, and then, with every mass set to 25 u, melted the middle of the stack at 5000 K, held it at 3200 K for 4.5 ps, cooled it to 1400 K in 9 ps and then to 100 K, and relaxed it. r²SCAN in our DFT code at 500 eV (PAW, Γ point, dipole correction) then relaxed it for up to 12 steps, towards 0.12 eV/Å. Atoms tagged 0 stayed where the potentials put them, and those tagged 2 moved as one body. The undoped stacks' and crystalline oxides' values were calculated beforehand in our DFT code, with the same PAW files. A threshold shift is the vacuum step of a blank, which is the same stack with a layer of HfO₂, less this stack's. The learned potential is poor for open 4f shells, so it melted Y in place of Sm, and only the DFT relaxation tells the two apart. There Sm is trivalent, with its 4f electrons held in the core, so their levels are left out of the gap.", "check_against_measurements": "This method missed its check: for six elements, differences between mean shifts were 0.32 V off, where 0.25 was allowed and predicting no change gives 0.44. That supports a large change's direction, and not its size. The other quantities are unchecked. No measured shift was compared for Pb. No measured shift was compared for Sm.", "limits": "There is no silicon channel, gate metal or fixed charge, and the layer was put at the interface by hand. The potentials have no explicit long-range electrostatics. PET-MAD's energies favour large dipoles more than r²SCAN's do, so it probably exaggerates differences between layers. The slab's free faces can set its gap. The melt's height is fixed by an assumed volume for each oxide, which the added thickness mostly repeats.", "note": "This is one small glass. Its step scatters from glass to glass by 0.6 to 1.2 V, depending on the layer, so only the mean of many is a prediction. A state's shares are as our DFT code divides it among the atoms, and another division would give other shares.", "caution": "Some of these results are doubtful; see the notes after them.", "zero_of_the_shifts": "The blank only adds HfO₂ to HfO₂, which should shift nothing, yet its vacuum step lies 0.26 ± 0.05 V from that of the stack with no layer, for an unknown cause. So the zero of these shifts is unsure by about that much, and those from the blank were mostly more negative than the measured ones.", "threshold_shift_of_all_cells_V": {"mean": -0.701, "standard_error": 0.072, "cells": 126, "mean_from_the_stack_with_no_layer": -0.436}, "r2SCAN": {"vacuum_step_hafnia_less_silica_eV": -0.659, "slab_gap_eV": 2.881, "highest_filled_state_shares": {"O": 0.78, "Si": 0.01, "Hf": 0.04, "Pb": 0.17, "Sm": 0.0}, "lowest_empty_state_shares": {"O": 0.36, "Si": 0.01, "Hf": 0.02, "Pb": 0.6, "Sm": 0.01}, "threshold_shift_V": -0.089, "largest_force_left_eV_per_angstrom": 0.709, "dopants": {"Pb": {"effective_coordination_number": 3.66, "oxygen_bond_angstrom": 2.39, "share_of_its_oxygens_on_Si": 0.29, "share_of_its_oxygens_on_Hf": 0.71}, "Sm": {"effective_coordination_number": 4.71, "oxygen_bond_angstrom": 2.291, "share_of_its_oxygens_on_Si": 0.12, "share_of_its_oxygens_on_Hf": 0.75}}, "Si_O_Si_bridges": 44, "oxygens_on_one_Si": 8, "O_O_bonds": 0}, "structure_from_the_learned_potentials": {"cell_angstrom": [10.5, 10.5, 29.0], "elements": "O Si Si O Si Si O O O O O O O O Si Si O Si O O Si O Si O O O O O O O O O Si Si Si Si O Si O O O O O O O O O Si Si Si O O Si O Si Si Si O O Si O Si O O O O O O O O Si O O O O Hf O Hf Hf O O Hf O O Hf O O O O O O O O O Hf O O O O Hf Hf O Hf Hf Hf O O Hf O Hf O O Hf Hf Hf O Hf O Hf Hf O Hf O O O O O O O O O O O O Hf O O Hf O O Hf Hf O O Pb O Pb Sm O O Sm O Pb O Pb O Pb Pb O O O", "tags": "00111101010010011110101010000111100000111001111110000100010111100000100121211221211121122222111212121221122221222221121211111112212111122221121211111111111111111", "positions_angstrom": [[3.792, 8.636, 7.45], [7.759, 6.128, 5.717], [8.63, 0.959, 8.423], [2.481, 2.396, 12.524], [10.216, 8.864, 8.517], [0.491, 9.947, 11.426], [2.529, 9.743, 5.521], [4.086, 5.126, 9.656], [0.84, 8.974, 7.324], [6.384, 5.303, 10.968], [9.82, 1.981, 7.852], [0.315, 0.647, 5.832], [9.053, 9.944, 8.07], [5.934, 2.507, 5.426], [5.158, 8.145, 8.191], [3.1, 3.766, 13.147], [8.065, 3.388, 11.626], [3.18, 1.071, 8.873], [0.969, 6.056, 15.802], [5.305, 6.587, 7.809], [1.614, 2.327, 11.124], [7.894, 6.068, 7.328], [4.747, 5.358, 11.134], [7.062, 10.428, 5.381], [6.365, 3.149, 9.55], [6.581, 5.103, 5.269], [7.075, 1.338, 7.579], [5.059, 8.904, 5.143], [7.426, 7.683, 5.308], [5.177, 8.539, 9.741], [1.73, 9.299, 12.149], [5.558, 0.636, 10.433], [7.38, 4.141, 10.375], [0.003, 4.905, 5.856], [1.467, 10.311, 6.606], [2.9, 5.617, 5.65], [6.392, 8.9, 7.448], [5.436, 4.038, 5.734], [0.078, 6.277, 11.883], [4.354, 6.706, 11.873], [7.813, 1.151, 9.754], [0.161, 3.307, 5.702], [8.515, 2.015, 5.53], [4.358, 4.143, 12.186], [0.617, 1.063, 11.218], [0.244, 9.325, 9.947], [2.594, 2.262, 9.829], [8.524, 3.203, 13.193], [6.128, 1.556, 9.188], [7.073, 1.446, 5.96], [10.377, 5.223, 7.455], [4.625, 1.343, 8.158], [3.629, 8.592, 5.814], [8.558, 4.921, 9.508], [6.535, 8.962, 5.81], [9.963, 1.967, 6.232], [4.356, 5.309, 8.074], [0.754, 3.717, 11.048], [9.2, 5.596, 5.135], [0.471, 4.773, 12.268], [3.22, 10.254, 9.838], [4.596, 9.82, 10.6], [9.636, 7.366, 8.744], [1.372, 5.433, 5.182], [4.016, 4.548, 5.063], [2.956, 5.472, 7.275], [5.168, 4.098, 7.349], [2.117, 0.875, 7.679], [9.92, 4.092, 13.312], [3.246, 7.139, 5.242], [9.157, 5.873, 8.308], [3.394, 3.825, 14.737], [4.305, 7.465, 23.937], [4.007, 6.329, 19.803], [0.808, 10.279, 23.892], [4.375, 1.062, 17.12], [0.62, 2.907, 16.174], [0.807, 3.659, 22.402], [4.308, 8.911, 22.415], [5.381, 8.059, 14.981], [6.059, 5.074, 21.921], [9.636, 6.734, 16.193], [2.652, 4.344, 17.831], [6.272, 4.783, 18.741], [4.306, 3.658, 22.404], [7.861, 9.154, 20.31], [7.177, 1.128, 19.512], [6.059, 10.324, 21.931], [0.806, 5.025, 23.877], [7.805, 10.279, 23.892], [7.809, 5.026, 23.877], [2.557, 5.073, 21.921], [8.391, 6.426, 19.88], [4.174, 3.583, 20.293], [6.12, 6.306, 19.865], [7.804, 2.221, 23.933], [9.48, 8.08, 14.614], [7.804, 7.466, 23.936], [0.82, 6.1, 19.42], [6.056, 6.321, 23.507], [9.198, 10.305, 14.311], [4.305, 2.219, 23.935], [0.807, 8.913, 22.418], [2.521, 4.925, 19.72], [9.04, 1.404, 20.03], [2.558, 2.544, 22.12], [9.557, 7.798, 22.126], [7.807, 8.912, 22.416], [9.556, 10.325, 21.936], [5.914, 2.861, 19.426], [6.056, 7.798, 22.124], [2.556, 10.325, 21.933], [9.556, 6.32, 23.507], [9.555, 1.078, 23.516], [2.556, 6.321, 23.507], [9.966, 0.095, 18.878], [9.684, 4.768, 19.5], [0.807, 2.221, 23.932], [1.886, 4.34, 16.048], [6.056, 1.074, 23.514], [2.36, 0.934, 17.587], [9.459, 8.184, 19.562], [4.298, 9.06, 20.336], [4.645, 1.088, 19.429], [6.226, 7.882, 18.697], [0.883, 3.699, 20.333], [7.957, 3.442, 20.302], [9.556, 2.546, 22.122], [4.311, 10.277, 23.889], [9.439, 5.159, 17.561], [4.308, 5.025, 23.878], [7.622, 6.276, 15.838], [0.758, 8.707, 20.312], [9.763, 2.622, 18.621], [0.388, 1.302, 17.341], [9.557, 5.073, 21.92], [6.055, 2.546, 22.121], [7.805, 3.66, 22.403], [2.557, 7.799, 22.125], [5.552, 2.611, 17.48], [5.955, 9.872, 19.575], [2.556, 1.076, 23.515], [5.616, 10.043, 17.544], [0.807, 7.465, 23.936], [2.639, 8.116, 19.07], [9.199, 8.098, 17.574], [8.866, 7.424, 12.519], [5.428, 10.02, 14.025], [4.345, 0.789, 15.228], [10.254, 0.202, 15.883], [6.841, 8.37, 16.569], [4.532, 9.483, 12.155], [7.687, 3.885, 16.541], [7.4, 9.966, 14.977], [2.779, 7.712, 13.137], [9.64, 9.645, 12.347], [2.496, 1.228, 20.041], [5.922, 5.904, 14.18], [7.458, 3.918, 14.181], [1.919, 4.916, 13.042], [8.781, 1.658, 13.606]]}, "structure_after_r2SCAN": {"cell_angstrom": [10.5, 10.5, 29.0], "elements": "O Si Si O Si Si O O O O O O O O Si Si O Si O O Si O Si O O O O O O O O O Si Si Si Si O Si O O O O O O O O O Si Si Si O O Si O Si Si Si O O Si O Si O O O O O O O O Si O O O O Hf O Hf Hf O O Hf O O Hf O O O O O O O O O Hf O O O O Hf Hf O Hf Hf Hf O O Hf O Hf O O Hf Hf Hf O Hf O Hf Hf O Hf O O O O O O O O O O O O Hf O O Hf O O Hf Hf O O Pb O Pb Sm O O Sm O Pb O Pb O Pb Pb O O O", "tags": "00111101010010011110101010000111100000111001111110000100010111100000100121211221211121122222111212121221122221222221121211111112212111122221121211111111111111111", "positions_angstrom": [[3.792, 8.636, 7.45], [7.759, 6.128, 5.717], [8.627, 0.96, 8.433], [2.466, 2.309, 12.352], [10.255, 8.854, 8.53], [0.3, 10.255, 11.217], [2.529, 9.743, 5.521], [4.117, 5.215, 9.669], [0.84, 8.974, 7.324], [6.448, 5.279, 10.933], [9.82, 1.981, 7.852], [0.315, 0.647, 5.832], [9.08, 9.943, 8.14], [5.934, 2.507, 5.426], [5.158, 8.145, 8.191], [3.271, 3.554, 13.042], [8.193, 3.304, 11.445], [3.169, 1.146, 8.842], [1.474, 6.492, 15.13], [5.305, 6.587, 7.809], [1.638, 2.491, 10.946], [7.894, 6.068, 7.328], [4.815, 5.315, 11.157], [7.062, 10.428, 5.381], [6.368, 3.144, 9.512], [6.581, 5.103, 5.269], [7.075, 1.338, 7.579], [5.059, 8.904, 5.143], [7.426, 7.683, 5.308], [5.117, 8.568, 9.731], [1.22, 9.831, 12.435], [5.527, 0.622, 10.464], [7.414, 4.124, 10.32], [0.003, 4.905, 5.856], [1.467, 10.311, 6.606], [2.9, 5.617, 5.65], [6.392, 8.9, 7.448], [5.436, 4.038, 5.734], [0.772, 6.652, 11.921], [4.484, 6.552, 12.11], [7.762, 1.106, 9.744], [0.161, 3.307, 5.702], [8.515, 2.015, 5.53], [4.436, 3.937, 11.985], [0.545, 1.309, 10.765], [0.417, 9.317, 9.907], [2.668, 2.429, 9.692], [8.817, 3.417, 12.949], [6.118, 1.551, 9.187], [7.073, 1.446, 5.96], [10.377, 5.223, 7.455], [4.625, 1.343, 8.158], [3.629, 8.592, 5.814], [8.594, 4.915, 9.48], [6.535, 8.962, 5.81], [9.963, 1.967, 6.232], [4.356, 5.309, 8.074], [0.973, 3.983, 10.958], [9.2, 5.596, 5.135], [0.799, 5.057, 12.186], [3.139, 10.342, 9.82], [4.484, 9.836, 10.555], [9.65, 7.367, 8.768], [1.372, 5.433, 5.182], [4.016, 4.548, 5.063], [2.956, 5.472, 7.275], [5.168, 4.098, 7.349], [2.117, 0.875, 7.679], [9.917, 4.696, 12.95], [3.246, 7.139, 5.242], [9.157, 5.873, 8.308], [3.672, 3.581, 14.602], [4.919, 8.125, 23.342], [4.572, 6.995, 19.191], [1.421, 10.939, 23.297], [4.966, 1.646, 16.384], [0.876, 3.279, 15.715], [1.421, 4.319, 21.807], [4.921, 9.571, 21.82], [6.15, 8.386, 14.294], [6.673, 5.734, 21.326], [10.152, 7.047, 15.744], [3.048, 4.939, 17.286], [6.803, 5.407, 18.1], [4.92, 4.318, 21.81], [8.516, 9.833, 19.72], [7.741, 1.756, 18.819], [6.673, 10.984, 21.336], [1.42, 5.685, 23.282], [8.418, 10.938, 23.297], [8.423, 5.686, 23.282], [3.171, 5.733, 21.326], [8.923, 7.0, 19.324], [4.76, 4.227, 19.688], [6.758, 6.884, 19.294], [8.418, 2.881, 23.338], [9.849, 8.414, 14.162], [8.418, 8.126, 23.341], [1.303, 6.822, 18.926], [6.67, 6.981, 22.912], [9.858, 10.601, 13.883], [4.918, 2.879, 23.34], [1.421, 9.572, 21.823], [3.041, 5.659, 19.133], [9.594, 1.691, 19.471], [3.171, 3.204, 21.525], [10.171, 8.458, 21.531], [8.42, 9.572, 21.821], [10.169, 10.985, 21.341], [6.478, 3.494, 18.782], [6.67, 8.458, 21.529], [3.17, 10.985, 21.338], [10.17, 6.979, 22.912], [10.169, 1.737, 22.921], [3.17, 6.98, 22.912], [10.434, 0.386, 18.254], [10.23, 5.298, 19.041], [1.42, 2.881, 23.337], [2.177, 4.68, 15.566], [6.67, 1.733, 22.919], [2.972, 1.466, 16.958], [10.161, 8.745, 19.0], [4.882, 9.757, 19.746], [5.228, 1.744, 18.757], [6.808, 8.515, 18.203], [1.497, 4.389, 19.766], [8.516, 4.1, 19.705], [10.169, 3.206, 21.527], [4.924, 10.937, 23.294], [10.199, 5.523, 17.084], [4.921, 5.684, 23.283], [8.221, 6.506, 15.352], [1.433, 9.396, 19.738], [10.508, 2.92, 18.276], [0.972, 1.64, 16.832], [10.171, 5.733, 21.325], [6.668, 3.205, 21.526], [8.419, 4.32, 21.808], [3.171, 8.459, 21.53], [6.141, 3.203, 16.793], [6.555, 10.501, 18.948], [3.17, 1.736, 22.92], [6.141, 10.612, 16.932], [1.42, 8.125, 23.341], [3.318, 8.826, 18.465], [9.798, 8.475, 17.044], [9.151, 7.584, 12.238], [6.159, 10.406, 13.23], [4.983, 1.03, 14.545], [10.968, 0.412, 15.439], [7.514, 8.842, 16.029], [4.352, 9.481, 12.082], [8.303, 4.139, 16.063], [8.034, 10.49, 14.568], [2.592, 8.032, 13.009], [9.296, 9.979, 11.82], [3.128, 1.943, 19.423], [6.01, 6.179, 14.098], [7.63, 3.906, 13.923], [2.106, 4.759, 13.147], [9.564, 2.034, 13.32]]}, "notes_on_the_results": {"known_limit": "Where our DFT code holds a lanthanide's 4f shell in the core, it uses pslibrary's PAW files with an added f projector. That projector was set by agreement with VASP, so a repeat in VASP isn't wholly independent. "}, "run_times": ["melt and quench of 2 cells with the learned potential PET-MAD, 64 runs (161 atoms): 2,015 to 6,331 s each on 4 vCPUs (AMD EPYC, Intel Xeon).", "r²SCAN relaxation in our DFT code, 127 runs (161 atoms): 126 to 974 s each on 16 vCPUs (AMD EPYC, Intel Xeon).", "HSE06 single point in our DFT code, 4 runs (161 atoms): 677 to 1,255 s each on 16 vCPUs (AMD EPYC, Intel Xeon)."]}